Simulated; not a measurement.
{"formula": "CaMg3Au2", "space_group": "Pmc2_1", "property": "Bader charges", "method": {"name": "r²SCAN, with Bader's analysis of the density", "program": "our DFT code", "known_error": "In our tests on over 100 crystals, our DFT code's and VASP's mean charges of an element differed by 0.01 e in the median, and by about 0.3 e at most, in perchlorates, where our DFT code's match a calculation with all the electrons."}, "notes": ["Sites are numbered by element in the order of the structure's list, and are given only where an element's atoms differ by 0.05 e or more.", "A Bader charge is not an oxidation state: in a salt it's usually smaller, and in an alloy it also counts how the atoms share the space.", "Our own script averages the atoms' charges, and gives any maximum of the density on a bond between two like atoms of a non-metal or metalloid to those atoms.", "Electrons between the atoms, as in an electride, count as an atom's unless the density has a maximum there.", "The values leave out spin–orbit coupling."], "values": {"mean_charges_e": {"Ca": 1.37, "Mg": 1.44, "Au": -2.85}, "charges_of_unlike_sites_e": {"Mg1": 1.47, "Mg2": 1.42, "Mg3": 1.44, "Au1": -2.99, "Au2": -2.71}, "mean_basin_volumes_Å3": {"Ca": 14.3, "Mg": 8.0, "Au": 45.7}}, "structure": {"cell": {"a": 4.223, "b": 8.509, "c": 7.217}, "sites": [["Ca", "2a", 0, 0.0841, 0], ["Mg", "2a", 0, 0.3206, 0.3899], ["Mg", "2b", 0.5, 0.1974, 0.6721], ["Mg", "2b", 0.5, 0.4239, 0.0625], ["Au", "2a", 0, 0.3834, 0.7651], ["Au", "2b", 0.5, 0.1273, 0.2951]], "relaxed_in": "r²SCAN", "starting_structure": "a calculated one from the Alexandria database"}, "ground_state": {"method": "r²SCAN", "program": "our DFT code", "energy_above_hull_meV_per_atom": 16, "magnetic_order": "none"}, "run_times": {"this_property": ["Our DFT code, r²SCAN single point with Bader charges (12 atoms, 320 k-points): 62 s on 4 vCPUs (AMD EPYC)."]}}